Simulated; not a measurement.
{"series": "The residual resistivity of Ta (bcc) with Mg on sites of Ta", "what_changes": "their number", "about": "These values are gathered from the members' own records, and the series may have further members that aren't given here. A pair of members is compared in the methods that have both. The methods disagree on it if two put it in opposite orders, each by more than any stated margin, and it's otherwise too close to tell if one is within that margin. Signs are counted likewise. A percentage is null where the mean size is within the margin. Agreement between methods doesn't show that they're right.", "quantities": [{"quantity": "the residual resistivity, in µΩ·cm", "methods_and_checks": ["The Kubo–Greenwood formula on plane-wave DFT in VASP, with our own extrapolation from an added scattering rate η to none, in three random supercells of about 200 sites, with their atoms at rest after relaxations by a learned potential and then PBEsol. The cells' scatter leaves a value unsure by several per cent or more, in all the methods alike, so close members' order is unsure. We didn't calculate whether a crystal would hold so much disorder. We compared about 680 of our results with about 3 defects for each 100 sites, in PBEsol, with the dilute limit by another method and program, which they needn't match exactly. In hosts with ample carriers, about 530 defects with no spin gave a median of 0.99 times that limit, with four fifths between 0.78 and 1.22 times, and all between 0.3 and 2.5. Another 70 weak scatterers, whose limit is under 5 µΩ·cm, gave 0.8 to 2.3 times, and 34 that were run with spin 0.2 to 1.9. In semimetals and other hosts with few carriers, 46 gave 0.1 to 3.3 times. That leaves out the cases that we call unresolved and ten whose guests lay in another place, and no larger amount was compared. The functionals share these errors, so their spread is no bound on them. This method narrowly passed its lab check on crystals. r²SCAN (or PBEsol, for three with moments) was off by a factor of 1.32 on average, where our limit for passing is 1.35, against the measured residual resistivities of 21 crystals with 2 to 26% of vacancies or solutes. It gave 0.6 to 1.3 times the measured value, but 3.5 times for one nitride whose perfect crystal is unstable. It put in the right order all ten pairs that differ only in amount, and whose measured values differ by over 20%. None had interstitials or exchanged atoms, and none was of NiAl, TiN, Ru, Mo, Rh or Ir."], "members": [{"member": "3.0 for each 100 of all its sites", "r²SCAN": 15.7, "PBEsol": 15.9, "LDA": 16.1}, {"member": "6.0 for each 100 of all its sites", "r²SCAN": 31.1, "PBEsol": 29.8, "LDA": 29.5}, {"member": "12.0 for each 100 of all its sites", "r²SCAN": 60.5, "PBEsol": 57.1, "LDA": 55.4}], "agreement": {"margin": 2.0, "all methods": {"on_each_member's_sign": {"agree": 3, "disagree": 0}, "on_each_pair's_order": {"agree": 3, "disagree": 0}}, "PBEsol against r²SCAN": {"on_each_member's_sign": {"agree": 3, "disagree": 0}, "on_each_pair's_order": {"agree": 3, "disagree": 0}, "mean_difference": -1.5, "mean_absolute_difference_as_percent_of_the_mean_size": 4.6, "mean_absolute_difference_in_changes_between_members_as_percent_of_their_mean_size": 8.0}, "LDA against r²SCAN": {"on_each_member's_sign": {"agree": 3, "disagree": 0}, "on_each_pair's_order": {"agree": 3, "disagree": 0}, "mean_difference": -2.1, "mean_absolute_difference_as_percent_of_the_mean_size": 6.6, "mean_absolute_difference_in_changes_between_members_as_percent_of_their_mean_size": 12.3}}}]}